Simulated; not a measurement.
{"title": "Al(CH₃)₃(g) → Al(CH₃)₂* + CH₃*, at two bonded surface atoms (bare In and bare As) on InAs(110)", "sort": "dissociative adsorption", "process": "epitaxy on InAs from the vapour, or its doping, pretreatment or contamination", "equation": "Al(CH₃)₃(g) → Al(CH₃)₂* + CH₃*", "surface": "InAs(110): unreconstructed, and the face of cleavage rather than the usual one of growth. It is clean. The site is two bonded surface atoms (In and As), which are bare. In the equation, * marks a group on the surface.", "molecules": ["trimethylaluminium"], "series": [{"series": "dissociative adsorption, as the crystal changes (reaction: Al(CH₃)₃(g) → Al(CH₃)₂* + CH₃*; face: (110); cover of the other sites: none; site: two bonded surface atoms)", "what_changes": "the crystal", "here": "InAs, at two bonded surface atoms (bare In and bare As)"}, {"series": "dissociative adsorption, as the reaction changes (crystal: InAs; face: (110); cover of the other sites: none; at two bonded surface atoms (bare In and bare As))", "what_changes": "the reaction", "here": "Al(CH₃)₃(g) → Al(CH₃)₂* + CH₃*"}, {"series": "dissociative adsorption, as the face changes (reaction: Al(CH₃)₃(g) → Al(CH₃)₂* + CH₃*; crystal: InAs; cover of the other sites: none)", "what_changes": "the face", "here": "(110), at two bonded surface atoms (bare In and bare As)"}], "method": {"slab": "The slab has 5 atomic layers, and was built at the bulk's r²SCAN+rVV10 lattice constants. Its lowest layer is held, as is the underside's ending of H. The top's reconstruction and cover were chosen, and weren't tested against others. For this record DFT relaxed all but the 24 held atoms of the slab's 72 (In₃₀As₃₀H₁₂), in a periodic cell of 12.90 by 12.17 Å at 90° (1.57 nm²) that is 27.5 Å high.", "dft": "Plane-wave PAW DFT in our DFT code, with a cutoff of 510 eV (around which the plane waves fade out), a 2×2 mesh of k-points shifted from Γ by 0.5 and 0.5 of a step, Gaussian smearing of 0.02 eV and a dipole correction. Each gas is one molecule in a box, at the same cutoff. Structures were converged on r²SCAN+rVV10's own forces, to 0.03 eV/Å unless a doubt says otherwise, by our optimiser, in which a learned potential only chooses the next point. Each energy is then a single point with a search for lower electronic states, magnetic ones included. The values in HSE06-D3(BJ), rev-vdW-DF2, RPBE and ωB97M-V are such single points on r²SCAN+rVV10's structures, and not those methods' own minima or saddles. RPBE has no dispersion term, so can put a state that dispersion binds, as it does a large adsorbed molecule, far too high.", "search": "Paths were searched with the potential PET-MAD (PET-MAD-S 1.6, learned from r²SCAN without spin), with D3(BJ) added. From 2 choices of reacting atoms it relaxed 100 poses with the bonds half made, tried to climb from 16 of them to saddles, and drove the bonds from 10 other starts, and found 12 paths, repeats included. The choices were of these sorts: Al(CH₃)₂ goes to the In atom and CH₃ to the As atom; Al(CH₃)₂ goes to the As atom and CH₃ to the In atom. One of the lowest paths was then tried in DFT. Each saddle has a negative curvature in DFT, and was followed down on both sides. A lower path, or another reaction altogether, may exist. Any barrier between the gas and the path's start wasn't searched for in DFT.", "zero_point_terms": "They are harmonic, from the vibrations of 19 atoms at and around the reacting bonds, with all the others held. Each is for r²SCAN+rVV10's own states, and needn't suit a method whose value is between others.", "warnings": "The optimiser's points go through the program's interface for dynamics, which can warn of a trajectory's energy whenever the search jumps to an unrelated structure. A real change of electronic state at a given structure shows against its single point, and is then listed as a doubt."}, "known_errors": ["This sort of step missed our check against measurements. Against 3 measured activation energies of hydrides' and HCl's sticking on Si(001) and Ge(001), with zero-point terms added and the lowest of our mechanisms for each, r²SCAN+rVV10 was off by 0.33 eV on average (98% of their mean size), and too low in each. On the same structures the error was 0.26 eV (77%) in HSE06-D3(BJ), 0.21 eV (62%) in rev-vdW-DF2, 0.19 eV (57%) in RPBE. An apparent activation energy of sticking is only a rough measure of the saddle's energy from the gas.", "In 94 random steps of this kind, a second search with two to four times the tries found a path more than 0.1 eV lower, or one with no barrier, in 6, where barriers averaged 1.0 eV. Six slower ones hadn't ended, and neither search can find a mechanism that wasn't among its routes.", "On our structures, mostly of non-metals, VASP's single points repeated 133 of r²SCAN+rVV10's barriers to 0.008 eV on average (1% of their mean size), and 159 reaction energies to 0.012 eV (1%). A finer k-mesh moved such values by under 0.01 eV on average (under 1%), and by 0.17 eV at most.", "Energies are electronic ones, extrapolated to no smearing, with no zero-point, thermal or entropy terms and no spin–orbit coupling. They hold for this slab and coverage, and the slab's size wasn't varied for this case."], "reacting_bonds": {"site_and_mechanism": "Al(CH₃)₂ goes to the As atom and CH₃ to the In atom", "bonds_to_form": ["Al73–As4", "C74–In8"], "bonds_to_break": ["Al73–C74"]}, "outcome": "One saddle was found on the path.", "values": [{"quantity": "barrier", "definition": "The energy of the saddle less that of the adsorbed complex. The path itself starts 0.28 eV above the latter, and no barrier between those two was calculated.", "eV": {"r²SCAN+rVV10": 0.55, "HSE06-D3(BJ)": 0.53, "rev-vdW-DF2": 0.54, "RPBE": 0.36, "ωB97M-V": 0.42}, "agreement": "The slab's 4 methods with dispersion span 0.13 eV, or 24% of r²SCAN+rVV10's value.", "zero_point_term_to_add_eV": {"r²SCAN+rVV10": -0.01}}, {"quantity": "saddle's energy from the gas", "definition": "The energy of the saddle less that of the reactants apart. It's negative where the saddle lies below the gas's level.", "eV": {"r²SCAN+rVV10": -0.7, "HSE06-D3(BJ)": -0.87, "rev-vdW-DF2": -0.45, "RPBE": 0.29, "ωB97M-V": -0.79}, "agreement": "The slab's 4 methods with dispersion agree on the sign, and span 0.42 eV, or 60% of r²SCAN+rVV10's value. RPBE, without dispersion, has the opposite sign to r²SCAN+rVV10.", "zero_point_term_to_add_eV": {"r²SCAN+rVV10": 0.05}}, {"quantity": "reverse barrier", "definition": "The energy of the saddle less that of the path's end.", "eV": {"r²SCAN+rVV10": 0.36, "HSE06-D3(BJ)": 0.41, "rev-vdW-DF2": 0.36, "RPBE": 0.12, "ωB97M-V": 0.38}, "agreement": "The slab's 4 methods with dispersion span 0.05 eV, or 14% of r²SCAN+rVV10's value.", "zero_point_term_to_add_eV": {"r²SCAN+rVV10": 0.0}}, {"quantity": "adsorption energy", "definition": "The energy of the adsorbed complex less that of the reactants apart. It's negative where the gas binds, before it reacts. Only places near the reacting sites were searched.", "eV": {"r²SCAN+rVV10": -1.25, "HSE06-D3(BJ)": -1.4, "rev-vdW-DF2": -0.99, "RPBE": -0.07, "ωB97M-V": -1.21}, "agreement": "The slab's 4 methods with dispersion agree on the sign, and span 0.41 eV, or 33% of r²SCAN+rVV10's value. RPBE, without dispersion, has the same sign as r²SCAN+rVV10.", "zero_point_term_to_add_eV": {"r²SCAN+rVV10": 0.06}}, {"quantity": "reaction energy", "definition": "The energy of the path's end less that of the reactants apart. It's negative where the step releases energy. The product is the minimum in which this path ends, and may not be the lowest.", "eV": {"r²SCAN+rVV10": -1.05, "HSE06-D3(BJ)": -1.28, "rev-vdW-DF2": -0.8, "RPBE": 0.17, "ωB97M-V": -1.17}, "agreement": "The slab's 4 methods with dispersion agree on the sign, and span 0.48 eV, or 46% of r²SCAN+rVV10's value. RPBE, without dispersion, has the opposite sign to r²SCAN+rVV10.", "zero_point_term_to_add_eV": {"r²SCAN+rVV10": 0.05}}, {"quantity": "reaction energy to the lowest product found", "definition": "The same equation's energy, to the lowest product of a separate search over sites and conformers, which a learned potential proposed and DFT relaxed. No path to that product was calculated. This case's series take this value. Its route or site, before it relaxed: Al(CH₃)₂ goes to the As atom and CH₃ to the In atom. In it As4 is bonded to Al73, In7, In16 and In8; In8 is bonded to C74, As5, As20 and As4; Al73 is bonded to C82, C78, As4 and As6; C74 is bonded to H75, H76, H77 and In8. It's the lower of the two in r²SCAN+rVV10, but in ωB97M-V the product of the plain reaction energy lies lower.", "eV": {"r²SCAN+rVV10": -1.12, "HSE06-D3(BJ)": -1.31, "rev-vdW-DF2": -0.85, "RPBE": -0.08, "ωB97M-V": -1.09}, "agreement": "The slab's 4 methods with dispersion agree on the sign, and span 0.46 eV, or 41% of r²SCAN+rVV10's value. RPBE, without dispersion, has the same sign as r²SCAN+rVV10."}], "rate_constants": {"about": "log₁₀ of rates in s⁻¹ over one saddle at one site, by harmonic transition-state theory. Each takes its method's energies, and r²SCAN+rVV10's quantum vibrations of the atoms that the zero-point terms cover, with those under 50 cm⁻¹ raised to that. The spread is that of the methods with dispersion. It isn't the whole error, since tunnelling, other paths, anharmonic motion and the other atoms' entropy are left out. None is given where a barrier is too low for the theory, or from a molecule that the method binds by under 3kT. They haven't been checked against measurements, and aren't rates of growth or etching.", "tables": [{"of": "From the gas over the saddle. It's for a free site and an ideal gas at 1 Torr, and holds while adsorbed molecules mostly desorb again. None is given where they would mostly fill the site.", "rates": [{"celsius": 400, "log10_per_second": {"r²SCAN+rVV10": 4.6, "HSE06-D3(BJ)": null, "rev-vdW-DF2": 2.7, "RPBE": -2.8, "ωB97M-V": null}}, {"celsius": 550, "log10_per_second": {"r²SCAN+rVV10": 3.8, "HSE06-D3(BJ)": null, "rev-vdW-DF2": 2.3, "RPBE": -2.2, "ωB97M-V": 4.4}}, {"celsius": 700, "log10_per_second": {"r²SCAN+rVV10": 3.3, "HSE06-D3(BJ)": 4.2, "rev-vdW-DF2": 2.0, "RPBE": -1.8, "ωB97M-V": 3.8}, "spread_in_decades": 2.2}]}, {"of": "From the adsorbed complex over the saddle. The molecule can desorb instead, so this doesn't rank gases by how readily they react.", "rates": [{"celsius": 400, "log10_per_second": {"r²SCAN+rVV10": 8.8, "HSE06-D3(BJ)": 9.0, "rev-vdW-DF2": 8.8, "RPBE": null, "ωB97M-V": 9.7}, "spread_in_decades": 0.9}, {"celsius": 550, "log10_per_second": {"r²SCAN+rVV10": 9.5, "HSE06-D3(BJ)": 9.7, "rev-vdW-DF2": 9.6, "RPBE": null, "ωB97M-V": 10.3}, "spread_in_decades": 0.8}, {"celsius": 700, "log10_per_second": {"r²SCAN+rVV10": 10.1, "HSE06-D3(BJ)": 10.2, "rev-vdW-DF2": 10.1, "RPBE": null, "ωB97M-V": 10.7}, "spread_in_decades": 0.6}]}, {"of": "Backwards from the path's end over the saddle.", "rates": [{"celsius": 400, "log10_per_second": {"r²SCAN+rVV10": 9.8, "HSE06-D3(BJ)": 9.4, "rev-vdW-DF2": 9.8, "RPBE": 11.6, "ωB97M-V": 9.6}, "spread_in_decades": 0.4}, {"celsius": 550, "log10_per_second": {"r²SCAN+rVV10": 10.3, "HSE06-D3(BJ)": 10.0, "rev-vdW-DF2": 10.3, "RPBE": 11.7, "ωB97M-V": 10.1}, "spread_in_decades": 0.3}, {"celsius": 700, "log10_per_second": {"r²SCAN+rVV10": 10.6, "HSE06-D3(BJ)": 10.3, "rev-vdW-DF2": 10.6, "RPBE": 11.8, "ωB97M-V": 10.5}, "spread_in_decades": 0.3}]}]}, "states": {"about": "All of these are r²SCAN+rVV10's, unless a key names another method. An atom's number is its place in the cell, and a bonded neighbour is any atom within about 1.3 times the sum of the covalent radii, which at a saddle can be a mere contact. Energies count from the surface before the step, with any arriving gas far away. An imaginary wavenumber is from DFT's curvature along a direction that the optimiser's model gave, so its size is a lower limit. A slab's gap and edges are those of the whole thin slab at its k-points, surface states and underside included, so they aren't the material's own. Those points omit Γ, so they can overstate even the slab's gap, and serve only to compare states. Where a molecule has no bound empty level, its LUMO is a state of its box. The dipole is the whole cell's, and is positive where its positive end is on top.", "in_order": [{"state": "the surface before the step", "is": "a minimum", "bonded_neighbours_Å": {"As4": "In7 2.61, In8 2.61, In16 2.65", "In8": "As20 2.60, As5 2.61, As4 2.61"}, "bader_charges_e": {"As4": -0.68, "In8": 0.74}, "gap_eV": {"r²SCAN+rVV10": 1.79, "HSE06-D3(BJ)": 2.13}, "band_edges_from_the_vacuum_eV": {"r²SCAN+rVV10": {"highest_filled": -5.36, "lowest_empty": -3.57}, "HSE06-D3(BJ)": {"highest_filled": -5.51, "lowest_empty": -3.38}}, "dipole_e_Å": 0.12}, {"state": "the arriving gas", "is": "a molecule of AlC₃H₉", "lengths_Å": {"Al73–C74": 1.95}, "bonded_neighbours_Å": {"Al73": "C82 1.95, C78 1.95, C74 1.95", "C74": "H76 1.09, H77 1.09, H75 1.10, Al73 1.95"}, "bader_charges_e": {"Al73": 2.35, "C74": -0.75}, "homo_lumo_gap_eV": {"r²SCAN+rVV10": 5.76, "HSE06-D3(BJ)": 6.41}}, {"state": "the adsorbed complex", "is": "a minimum off the path, the lowest that was found with the gas whole, which may lie at another site", "energy_eV": -1.25, "lengths_Å": {"Al73–C74": 1.96, "Al73–As4": 2.61, "H79–In1": 2.26}, "bonded_neighbours_Å": {"In1": "As12 2.62, As10 2.63, As13 2.64", "As4": "Al73 2.61, In7 2.62, In8 2.62, In16 2.68", "Al73": "C74 1.96, C82 2.00, C78 2.02, As4 2.61", "C74": "H77 1.09, H76 1.09, H75 1.09, Al73 1.96", "H79": "C78 1.10"}, "bader_charges_e": {"In1": 0.83, "As4": -1.0, "Al73": 2.34, "C74": -0.73, "H79": -0.07, "sum over the atoms from the gas": 0.05}, "gap_eV": {"r²SCAN+rVV10": 1.84, "HSE06-D3(BJ)": 2.19}, "dipole_e_Å": 0.08}, {"state": "the path's start", "is": "a minimum", "energy_eV": -0.97, "lengths_Å": {"Al73–As4": 2.66, "C74–In8": 2.54, "Al73–C74": 2.06}, "other_bonds_since_the_reactants": "In8–Al73 formed"}, {"state": "the saddle", "is": "a saddle", "energy_eV": -0.7, "lengths_Å": {"Al73–As4": 2.42, "C74–In8": 2.22, "Al73–C74": 2.83}, "angles_deg": {"C74–Al73–As4": 93, "Al73–C74–In8": 79}, "imaginary_wavenumber_per_cm": 61, "bonded_neighbours_Å": {"As4": "Al73 2.42, In7 2.61, In16 2.63, In8 2.71", "In8": "C74 2.22, As20 2.62, As5 2.65, As4 2.71", "Al73": "C78 1.94, C82 1.95, As4 2.42", "C74": "H77 1.09, H76 1.09, H75 1.10, In8 2.22"}, "bader_charges_e": {"As4": -1.27, "In8": 0.92, "Al73": 2.29, "C74": -0.45, "sum over the atoms from the gas": 0.32}, "gap_eV": {"r²SCAN+rVV10": 1.83, "HSE06-D3(BJ)": 2.18}, "dipole_e_Å": 0.31}, {"state": "the path's end", "is": "a minimum", "energy_eV": -1.05, "lengths_Å": {"Al73–As4": 2.41, "C74–In8": 2.17, "Al73–C74": 5.19}, "bonded_neighbours_Å": {"As4": "Al73 2.41, In7 2.62, In16 2.67, In8 2.77", "In8": "C74 2.17, As5 2.64, As20 2.66, As4 2.77", "Al73": "C78 1.95, C82 1.95, As4 2.41", "C74": "H77 1.09, H75 1.09, H76 1.09, In8 2.17"}, "bader_charges_e": {"As4": -1.26, "In8": 0.96, "Al73": 2.25, "C74": -0.37, "sum over the atoms from the gas": 0.33}, "gap_eV": {"r²SCAN+rVV10": 1.84, "HSE06-D3(BJ)": 2.19}, "dipole_e_Å": 0.36}]}, "structures": {"about": "Positions in Å of the reacting groups and the atoms that hold them, with the vacuum along +z. The slab is periodic in its plane, so two bonded atoms may be printed a cell apart. The minima and saddles are r²SCAN+rVV10's.", "the path's start": "As4 2.12 4.21 16.18; As5 6.43 4.23 16.29; In7 -0.04 5.56 15.58; In8 4.31 5.67 15.71; In16 2.19 2.91 13.87; As20 4.29 7.50 13.85; Al73 2.63 5.89 18.17; C74 4.13 7.22 17.71; H75 3.98 7.52 18.76; H76 5.21 7.10 17.66; H77 3.85 8.10 17.12; C78 3.19 4.68 19.60; H79 3.42 5.23 20.52; H80 2.42 3.94 19.84; H81 4.10 4.13 19.33; C82 0.94 6.91 18.21; H83 0.06 6.27 18.36; H84 0.94 7.63 19.04; H85 0.78 7.53 17.32", "the saddle": "As4 2.15 4.46 15.88; As5 6.43 4.26 16.29; In7 -0.14 5.65 15.50; In8 4.41 5.95 16.00; In16 2.18 2.81 13.84; As20 4.32 7.50 13.88; Al73 2.39 4.78 18.27; C74 4.11 7.00 17.93; H75 4.15 6.40 18.85; H76 4.99 7.65 17.99; H77 3.22 7.64 17.94; C78 3.58 3.63 19.28; H79 3.85 4.06 20.25; H80 3.09 2.67 19.48; H81 4.51 3.41 18.74; C82 1.00 5.96 18.97; H83 0.05 5.42 19.05; H84 1.25 6.34 19.96; H85 0.83 6.82 18.32", "the path's end": "As4 2.20 4.49 15.98; As5 6.46 4.22 16.31; In7 -0.15 5.55 15.54; In8 4.51 5.99 16.15; In16 2.17 2.94 13.80; As20 4.32 7.44 13.93; Al73 2.06 2.50 17.34; C74 4.18 7.20 17.92; H75 4.18 6.57 18.80; H76 4.97 7.95 18.00; H77 3.22 7.71 17.83; C78 3.75 1.76 17.98; H79 4.06 2.29 18.90; H80 3.67 0.70 18.25; H81 4.58 1.91 17.28; C82 0.35 1.73 17.90; H83 -0.45 1.83 17.15; H84 0.45 0.68 18.19; H85 -0.03 2.25 18.78"}, "run_times": ["relaxations with the learned potential PET-MAD and D3(BJ) (72 atoms): 22 s on 8 vCPUs (AMD EPYC).", "search for the step's paths with the learned potential PET-MAD and D3(BJ) (85 atoms): 1,600 s on 16 vCPUs (Intel Xeon).", "r²SCAN+rVV10 relaxation in our DFT code, with the learned potential PET-MAD choosing the steps, 7 runs (72 to 85 atoms): 62 to 222 s each on 16 vCPUs (AMD EPYC).", "r²SCAN+rVV10 single point in our DFT code, with a search for lower electronic states, 10 runs (72 to 85 atoms): 103 to 309 s each on 16 vCPUs (AMD EPYC, AMD EPYC 9755).", "r²SCAN+rVV10 relaxation of a molecule in our DFT code, with the learned potential PET-MAD choosing the steps (13 atoms): 23 s on 8 vCPUs (AMD EPYC).", "r²SCAN+rVV10 single point of a molecule in our DFT code, with a search for lower electronic states (13 atoms): 24 s on 8 vCPUs (AMD EPYC).", "r²SCAN+rVV10 search for saddles and their ends in our DFT code, with the learned potential PET-MAD choosing the steps (85 atoms): 700 s on 16 vCPUs (AMD EPYC).", "search for the lowest product with the learned potential PET-MAD and D3(BJ) (85 atoms): 356 s on 16 vCPUs (AMD EPYC).", "rev-vdW-DF2 single point in our DFT code, with a search for lower electronic states, 2 runs (72 to 85 atoms): 68 to 94 s each on 16 vCPUs (AMD EPYC).", "RPBE single point in our DFT code, with a search for lower electronic states, 2 runs (72 to 85 atoms): 62 to 179 s each on 16 vCPUs (AMD EPYC, AMD EPYC 9755).", "HSE06-D3(BJ) single point in our DFT code, with a search for lower electronic states (85 atoms): 28 s on one H100.", "ωB97M-V single point in our DFT code, with a search for lower electronic states (85 atoms): 95 s on one H100.", "rev-vdW-DF2 single point of a molecule in our DFT code, with a search for lower electronic states (13 atoms): 16 s on 8 vCPUs (AMD EPYC).", "RPBE single point of a molecule in our DFT code, with a search for lower electronic states (13 atoms): 10 s on 8 vCPUs (AMD EPYC).", "HSE06-D3(BJ) single point of a molecule in our DFT code, with a search for lower electronic states (13 atoms): 24 s on 8 vCPUs (AMD EPYC).", "ωB97M-V single point of a molecule in our DFT code, with a search for lower electronic states (13 atoms): 51 s on 8 vCPUs (AMD EPYC).", "HSE06-D3(BJ) single point in our DFT code, with a search for lower electronic states (72 atoms): 30 s on one H200.", "ωB97M-V single point in our DFT code, with a search for lower electronic states (72 atoms): 80 s on one H200.", "rev-vdW-DF2 single points on 3 structures in our DFT code, with a search for lower electronic states (85 atoms): 268 s on 16 vCPUs (AMD EPYC).", "RPBE single points on 3 structures in our DFT code, with a search for lower electronic states (85 atoms): 244 s on 16 vCPUs (AMD EPYC).", "HSE06-D3(BJ) single points on 3 structures in our DFT code, with a search for lower electronic states (85 atoms): 86 s on one H200.", "ωB97M-V single points on 3 structures in our DFT code, with a search for lower electronic states (85 atoms): 241 s on one H200.", "r²SCAN+rVV10 force constants by finite differences in our DFT code, 4 runs (72 to 85 atoms): 476 to 1,823 s each on 16 vCPUs (AMD EPYC).", "r²SCAN+rVV10 force constants by finite differences in our DFT code (13 atoms): 209 s on 8 vCPUs (AMD EPYC)."]}